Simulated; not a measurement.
{"title": "Dissociative adsorption, on a free monolayer of h-BN: TiCl₄ dissociates at its bond to Cl", "sort": "dissociative adsorption", "process": "Steps of this sort occur in chemical vapour and atomic layer deposition. These molecules and this surface are one of many combinations that were calculated for comparison, and need not be a working process.", "equation": "TiCl₄ → TiCl₃* + Cl*", "notation": "A star marks what is bound to the surface.", "surface": "a free monolayer of h-BN", "molecules": ["TiCl₄, titanium tetrachloride"], "series": [{"series": "on several surfaces: TiCl₄ dissociates at its bond to Cl", "what_changes": "the surface", "here": "a free monolayer of h-BN"}, {"series": "on a free monolayer of h-BN: MCl₄ dissociates at its bond to Cl", "what_changes": "the central atom M", "here": "Ti"}], "method": {"slab": "The sheet has the bulk crystal's lattice, and one atom is held so that it can't drift. The cell has r²SCAN+rVV10's own lattice constants. For this record DFT relaxed all but the 1 held atoms of the slab's 50 (B₂₅N₂₅), in a periodic cell of 12.50 by 12.50 Å at 120° (1.35 nm²) that is 20 Å high. Any DFT that went into making the slab beforehand, as for its lattice constants, was done in our DFT code, another plane-wave PAW code.", "dft": "Plane-wave PAW DFT in VASP 6.6.1, with a cutoff of 500 eV, the Γ point alone, Gaussian smearing of 0.01 eV and a dipole correction. Each gas is one molecule in a box, at the same cutoff. The PAW datasets are VASP's B_GW, Cl_h, N_GW_new and Ti_sv_GW, whose projectors are applied in real space on slabs. Structures were converged on r²SCAN+rVV10's own forces, to 0.03 eV/Å unless a doubt says otherwise, by our optimiser, in which a learned potential only chooses the next point. Each energy is then a single point from a fresh start, with its total moment held at a whole number. Where a closed shell on a slab had orbitals that polarise easily, or a narrow gap, a start with opposed moments was tried too, and a triplet if that won, if the gap was narrow or, in r²SCAN+rVV10, if one atom had filled and empty levels close together. A molecule with a small gap was tried at other total moments. Other methods began from r²SCAN+rVV10's moments, and on a slab kept an open shell's total. The lowest state is given, and that search can miss a lower one. The values in HSE06-D3(BJ), rev-vdW-DF2 and RPBE are such single points on r²SCAN+rVV10's structures, and not those methods' own minima or saddles. RPBE has no dispersion term, so can put a state that dispersion binds, as it does a large adsorbed molecule, far too high. Short launches in RPBE start each run, seed its spins, and print the charges of r²SCAN+rVV10's orbitals, which they then hold still. Their energies and forces, of which VASP can warn, aren't used.", "search": "Paths were searched with the potential PET-MAD (PET-MAD-S 1.6, learned from r²SCAN without spin), with D3(BJ) added. From 6 choices of reacting atoms it relaxed 191 poses with the bonds half made, tried to climb from 9 of them to saddles, and drove the bonds from 52 other starts, and found 49 paths, repeats included. The choices were of these sorts: with the molecule's Ti brought to an N atom bonded to three B, and its Cl to a B atom bonded to three N, across the bond between those; with the molecule's Ti brought to an N atom bonded to three B, and its Cl to a B atom bonded to three N. A second learned potential made 71 further searches for saddles and relaxed 200 poses of the adsorbed gas. One of the lowest paths was then tried in DFT. Each saddle has a negative curvature in DFT, and was followed down on both sides. A lower path, or another reaction altogether, may exist. Any barrier between the gas and the path's start wasn't searched for in DFT.", "zero_point_terms": "They are harmonic, from the vibrations of 12 atoms at and around the reacting bonds, with all the others held. Each is for r²SCAN+rVV10's own states, and needn't suit a method whose value is between others. DFT's are from central differences of 0.03 Å, which soften the turning of an X–H, so that a free H₂'s or HF's reads up to about 200i cm⁻¹. "}, "known_errors": ["This sort of step missed our check against measurements. Against 2 measured activation energies of water's and methanol's sticking on Si(001), with zero-point terms added, r²SCAN+rVV10 was off by 0.45 eV on average (123% of their mean size), and too low in each. On the same structures the error was 0.27 eV (74%) in HSE06-D3(BJ), 0.33 eV (92%) in rev-vdW-DF2, 0.15 eV (40%) in RPBE. An apparent activation energy of sticking is only a rough measure of the saddle's energy from the gas. No precursor was checked. These checks, and any counts of repeated searches, are from calculations in our DFT code, another code. On our DFT code's structures for 81 cases, VASP's barriers and energies differed from that code's by a mean 0.016 eV in r²SCAN+rVV10 (1.4% of their mean size), by 0.009 eV or less in HSE06-D3(BJ) and RPBE (under 1%), and by 0.031 eV in rev-vdW-DF2 (3%). In the 38 quickest of 64 cases that were repeated whole, r²SCAN+rVV10's values differed by a median 0.013 eV (1%). But three of those searches ended with another path or site, and had values up to fourfold, or 1.5 eV, apart.", "In 97 random steps of this kind, searched with one potential, a second search with twice the tries found a path more than 0.1 eV lower, or one with no barrier, in 16, where barriers averaged 0.9 eV. Three slower ones hadn't ended, and neither search can find a mechanism that wasn't among its routes.", "In our DFT code, a finer k-mesh moved barriers and reaction energies by under 0.01 eV on average (under 1%), and by 0.17 eV at most.", "Energies are electronic ones, extrapolated to no smearing, with no zero-point, thermal or entropy terms and no spin–orbit coupling. They hold for this slab and coverage, and the slab's size wasn't varied for this case."], "reacting_bonds": {"site_and_mechanism": "with the molecule's Ti brought to an N atom bonded to three B, and its Cl to a B atom bonded to three N", "bonds_to_form": ["Ti51–N27", "Cl53–B22"], "bonds_to_break": ["Ti51–Cl53"]}, "outcome": "One saddle was found on the path. After that the atoms had to be dragged into the product's bonding, and fell out of it when they were let go, so the path's end is no minimum.", "values": [{"quantity": "barrier, for a part of the step", "definition": "The energy of the saddle less that of the path's start.", "eV": {"r²SCAN+rVV10": 2.87, "HSE06-D3(BJ)": 2.97, "rev-vdW-DF2": 2.68, "RPBE": 3.19}, "agreement": "The slab's 3 methods with dispersion span 0.29 eV, or 10% of r²SCAN+rVV10's value.", "zero_point_term_to_add_eV": {"r²SCAN+rVV10": -0.04}}, {"quantity": "saddle's energy from the gas, for a part of the step", "definition": "The energy of the saddle less that of the reactants apart. It's negative where the saddle lies below the gas's level.", "eV": {"r²SCAN+rVV10": 2.47, "HSE06-D3(BJ)": 2.48, "rev-vdW-DF2": 2.29, "RPBE": 3.44}, "agreement": "The slab's 3 methods with dispersion agree on the sign, and span 0.19 eV, or 8% of r²SCAN+rVV10's value. RPBE, without dispersion, has the same sign as r²SCAN+rVV10.", "zero_point_term_to_add_eV": {"r²SCAN+rVV10": -0.03}}, {"quantity": "adsorption energy", "definition": "The energy of the path's start less that of the reactants apart. It's negative where the gas binds, before it reacts. Places near the reacting sites were searched, and DFT also began from the lowest pose of a separate search over the whole face.", "eV": {"r²SCAN+rVV10": -0.4, "HSE06-D3(BJ)": -0.49, "rev-vdW-DF2": -0.39, "RPBE": 0.25}, "agreement": "The slab's 3 methods with dispersion agree on the sign, and span 0.10 eV, or 25% of r²SCAN+rVV10's value. RPBE, without dispersion, has the opposite sign to r²SCAN+rVV10.", "zero_point_term_to_add_eV": {"r²SCAN+rVV10": 0.01}}], "notes": ["Where two minima follow each other on the path, the saddle between them wasn't located. They can differ in conformation or in bonding.", "No rate is given, since the barrier or the vibrations that were calculated don't support one.", "HSE06-D3(BJ)'s exact exchange is on VASP's coarser grid (PRECFOCK = Fast). "], "states": {"about": "All of these are r²SCAN+rVV10's, unless a key names another method. An atom's number is its place in the cell, and a bonded neighbour is any atom within about 1.3 times the sum of the covalent radii, which at a saddle can be a mere contact. Energies count from the surface before the step, with any arriving gas far away. An imaginary wavenumber is from DFT's curvature along a direction that the optimiser's model gave, so its size is roughly a lower limit. Stiff vibrations are the harmonic ones above 1300 cm⁻¹, of the atoms around the reacting bonds alone. A slab's gap and edges are those of the whole thin slab at its k-points, surface states and underside included, so they aren't the material's own. Where a molecule has no bound empty level, its LUMO is a state of its box. The dipole is the whole cell's, and is positive where its positive end is on top. Bader's charges are from VASP's smooth valence density, in basins that critic2 found, and in tests lay up to 0.23 e from those of our DFT code (about 6% of Si's, and 10% of H's). ", "in_order": [{"state": "the surface before the step", "is": "a minimum", "stiff_vibrations_per_cm": [1339, 1354, 1373], "bonded_neighbours_Å": {"B22": "N42 1.44, N48 1.44, N47 1.44", "N27": "B1 1.44, B2 1.44, B7 1.44"}, "bader_charges_e": {"B22": 2.26, "N27": -2.26}, "gap_eV": {"r²SCAN+rVV10": 5.6, "HSE06-D3(BJ)": 6.08}, "band_edges_from_the_vacuum_eV": {"r²SCAN+rVV10": {"highest_filled": -6.42, "lowest_empty": -0.82}, "HSE06-D3(BJ)": {"highest_filled": -7.0, "lowest_empty": -0.92}}, "dipole_e_Å": 0.0}, {"state": "the arriving gas", "is": "a molecule of TiCl₄", "lengths_Å": {"Ti51–Cl53": 2.17}, "bonded_neighbours_Å": {"Ti51": "Cl55 2.17, Cl54 2.17, Cl52 2.17, Cl53 2.17", "Cl53": "Ti51 2.17"}, "bader_charges_e": {"Ti51": 2.01, "Cl53": -0.5}, "homo_lumo_gap_eV": {"r²SCAN+rVV10": 4.08, "HSE06-D3(BJ)": 5.12}}, {"state": "the path's start", "is": "a minimum", "energy_eV": -0.4, "lengths_Å": {"Ti51–N27": 4.32, "Cl53–B22": 4.86, "Ti51–Cl53": 2.17}, "stiff_vibrations_per_cm": [1337, 1353, 1373], "bonded_neighbours_Å": {"B22": "N48 1.44, N42 1.44, N47 1.44", "N27": "B7 1.44, B2 1.44, B1 1.44", "Ti51": "Cl52 2.17, Cl53 2.17, Cl54 2.17, Cl55 2.17", "Cl53": "Ti51 2.17"}, "bader_charges_e": {"B22": 2.26, "N27": -2.26, "Ti51": 2.01, "Cl53": -0.51, "sum over the atoms from the gas": -0.01}, "gap_eV": {"r²SCAN+rVV10": 1.92, "HSE06-D3(BJ)": 2.93}, "dipole_e_Å": -0.02}, {"state": "intermediate 1", "is": "a minimum", "energy_eV": -0.39, "lengths_Å": {"Ti51–N27": 4.06, "Cl53–B22": 4.39, "Ti51–Cl53": 2.17}}, {"state": "the saddle", "is": "a saddle", "energy_eV": 2.47, "lengths_Å": {"Ti51–N27": 2.16, "Cl53–B22": 2.24, "Ti51–Cl53": 4.55}, "angles_deg": {"Cl53–Ti51–N27": 79, "Ti51–Cl53–B22": 83}, "stiff_vibrations_per_cm": [1388], "bonded_neighbours_Å": {"B22": "N42 1.48, N48 1.48, N47 1.50, Cl53 2.24", "N27": "B7 1.51, B1 1.51, B2 1.52, Ti51 2.16", "Ti51": "Cl52 2.12, Cl55 2.17, Cl54 2.18, N27 2.16", "Cl53": "B22 2.24"}, "bader_charges_e": {"B22": 2.23, "N27": -2.21, "Ti51": 1.97, "Cl53": -0.64, "sum over the atoms from the gas": -0.06}, "gap_eV": {"r²SCAN+rVV10": 0.92, "HSE06-D3(BJ)": 1.66}, "dipole_e_Å": -0.51}, {"state": "intermediate 2", "is": "a minimum", "energy_eV": 2.41, "lengths_Å": {"Ti51–N27": 2.2, "Cl53–B22": 2.85, "Ti51–Cl53": 4.67}}, {"state": "the path's end", "is": "no minimum, but the point to which the atoms were dragged", "energy_eV": 2.47, "lengths_Å": {"Ti51–N27": 2.17, "Cl53–B22": 2.33, "Ti51–Cl53": 4.63}}]}, "structures": {"about": "Positions in Å of the reacting groups and the atoms that hold them, with the vacuum along +z. The slab is periodic in its plane, so two bonded atoms may be printed a cell apart. The minima and saddles are r²SCAN+rVV10's.", "the path's start": "B1 12.50 1.44 6.03; B2 11.25 3.61 6.02; B7 13.75 3.61 5.99; B22 8.75 3.61 6.04; N27 12.50 2.89 6.01; N42 7.50 2.89 6.05; N47 10.00 2.89 6.04; N48 8.75 5.05 6.04; Ti51 13.80 3.67 10.06; Cl52 13.80 3.66 12.23; Cl53 12.11 4.83 9.34; Cl54 13.66 1.62 9.34; Cl55 15.65 4.57 9.35", "the saddle": "B1 12.50 1.44 6.03; B2 11.21 3.66 6.17; B7 13.79 3.67 6.00; B22 8.72 3.66 6.27; N27 12.53 2.92 6.35; N42 7.49 2.92 5.90; N47 10.01 2.92 6.12; N48 8.75 5.10 5.95; Ti51 12.93 2.77 8.46; Cl52 11.05 2.43 9.39; Cl53 8.48 3.72 8.50; Cl54 14.28 1.20 9.13; Cl55 13.69 4.66 9.22"}, "run_times": ["search for the step's paths with the learned potential PET-MAD and D3(BJ) (55 atoms): 2,997 s on 16 vCPUs (AMD EPYC).", "first guesses at the step's saddles with the learned potential PET-MAD and D3(BJ) (55 atoms): 165 s on 16 vCPUs (AMD EPYC).", "searches for saddles and their ends with a learned potential, and not DFT, 2 runs (55 atoms): 20 to 145 s each on one shared H100.", "relaxations with a learned potential, and not DFT, 2 runs (55 atoms): 5 to 43 s each on one shared H100.", "checks of the proposed structures with the learned potential PET-MAD and D3(BJ) (55 atoms): 14 s on 8 vCPUs (AMD EPYC).", "r²SCAN+rVV10 relaxation in VASP, with the learned potential PET-MAD choosing the steps, 7 runs (50 to 55 atoms): 198 to 871 s each on 32 vCPUs (AMD EPYC, Intel Xeon).", "r²SCAN+rVV10 single point in VASP, after a rough start in RPBE, 12 runs (50 to 55 atoms): 143 to 854 s each on 32 vCPUs (AMD EPYC, Intel Xeon).", "r²SCAN+rVV10 relaxation of a molecule in VASP, with the learned potential PET-MAD choosing the steps (5 atoms): 191 s on 8 vCPUs (AMD EPYC).", "r²SCAN+rVV10 single point of a molecule in VASP, after a rough start in RPBE (5 atoms): 210 s on 8 vCPUs (AMD EPYC).", "r²SCAN+rVV10 search for saddles and their ends in VASP, with the learned potential PET-MAD choosing the steps (55 atoms): 12,992 s on 32 vCPUs (Intel Xeon).", "search for the lowest product with the learned potential PET-MAD and D3(BJ) (55 atoms): 146 s on 16 vCPUs (AMD EPYC).", "rev-vdW-DF2 single point of a molecule in VASP, after a rough start in RPBE (5 atoms): 841 s on 8 vCPUs (AMD EPYC).", "RPBE single point of a molecule in VASP, after a rough start in RPBE (5 atoms): 155 s on 8 vCPUs (AMD EPYC).", "HSE06-D3(BJ) single point of a molecule in VASP, after a rough start in RPBE (5 atoms): 67 s on 8 vCPUs (AMD EPYC).", "rev-vdW-DF2 single point in VASP, after a rough start in RPBE, 3 runs (50 to 55 atoms): 212 to 615 s each on 16 vCPUs (AMD EPYC).", "RPBE single point in VASP, after a rough start in RPBE, 3 runs (50 to 55 atoms): 99 to 407 s each on 16 vCPUs (AMD EPYC).", "HSE06-D3(BJ) single point in VASP, after a rough start in RPBE, 3 runs (50 to 55 atoms): 156 to 579 s each on 32 vCPUs (AMD EPYC, Intel Xeon).", "r²SCAN+rVV10 force constants by finite differences in VASP (5 atoms): 1,065 s on 8 vCPUs (Intel Xeon).", "r²SCAN+rVV10 force constants by finite differences in VASP, 3 runs (50 to 55 atoms): 1,010 to 2,926 s each on 32 vCPUs (Intel Xeon)."]}